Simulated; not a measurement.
{"formula": "HgCd(SCN)4", "space_group": "I-4", "property": "elastic stiffness", "method": {"name": "r²SCAN, from the stresses under strains of about 1% with the atoms relaxed, at 0 K", "program": "dft", "known_error": "In our tests of r²SCAN on semiconductors and insulators without moments, the bulk modulus was typically 6% from the measured one (167 crystals), and the shear modulus 4%, mostly too high (57)."}, "notes": ["The constants are the independent ones, in Voigt's notation, with x along a and y in the plane of a and b.", "The first three moduli are a polycrystal's, as Hill's means of Reuss's and Voigt's bounds, and they give the sound speeds and the Debye temperature. The hydrostatic bulk modulus is a single crystal's, in the limit of zero pressure. The minimum conductivity is Cahill's estimate of what vibrations alone would carry in the same solid fully disordered, at high temperature, and isn't the crystal's.", "An elastically stable crystal can still have unstable vibrations.", "The values leave out spin–orbit coupling.", "The remaining notes are on the crystal's structure and ground state.", "The gap in r²SCAN is typically 20 to 30% too narrow, by our tests."], "caution": "Some of these results are doubtful; see the notes after them.", "structure": {"cell": {"a": 11.626, "c": 4.241}, "sites": [["Hg", "2a", 0, 0, 0], ["Cd", "2c", 0, 0.5, 0.25], ["C", "8g", 0.0826, 0.2635, 0.8651], ["N", "8g", 0.0509, 0.3489, 0.98], ["S", "8g", 0.1292, 0.1457, 0.6967]], "relaxed_in": "r²SCAN", "starting_structure": "a calculated one from the Materials Project"}, "values": {"bulk_modulus_GPa": 9.2, "shear_modulus_GPa": 4.5, "young_modulus_GPa": 11.6, "poisson_ratio": 0.29, "elastically_stable": true, "elastic_constants_GPa": {"C11": 25.3, "C12": 9.0, "C13": 5.6, "C33": 7.7, "C44": 4.7, "C66": 2.7, "C16": -0.2}, "density_g_per_cm3": 3.16, "hydrostatic_bulk_modulus_GPa": 7.4, "bulk_modulus_bounds_GPa": [7.4, 11.0], "shear_modulus_bounds_GPa": [4.0, 5.0], "universal_anisotropy_index": 1.6, "bulk_over_shear_modulus": 2.04, "young_moduli_along_x_y_z_GPa": [20.1, 20.1, 5.9], "linear_compressibilities_along_x_y_z_per_TPa": [10.4, 10.4, 115], "longitudinal_sound_speed_km_per_s": 2.19, "transverse_sound_speed_km_per_s": 1.19, "mean_sound_speed_km_per_s": 1.33, "debye_temperature_K": 145, "minimum_lattice_thermal_conductivity_W_per_m_K": 0.34}, "measured": ["Measured: density 3.254 g/cm³ (tetragonal, X-ray density)."], "ground_state": {"method": "r²SCAN", "program": "dft", "energy_above_hull_meV_per_atom": 306, "magnetic_order": "none"}, "notes_on_the_results": {"notes": ["The crystal is so anisotropic that its polycrystal's bulk modulus, and what follows from that, is only a rough guide."]}, "run_times": {"this_property": ["r²SCAN relaxation in a fixed cell for the elastic constants, 5 runs (14 atoms, 81 k-points): from 10 s (1 step) to 39 s (6 steps) on 16 vCPUs, summing to 1.8 min."]}}